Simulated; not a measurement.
{"formula": "BiRuO4", "space_group": "Pc", "property": "dielectric response", "method": {"name": "r²SCAN finite displacements for the vibrations and the Born charges, by forces and Berry phases, and PBEsol+U (U = 3.5 eV on Ru) perturbation theory for the electronic permittivity, at 0 K, in its magnetic order", "program": "dft", "known_error": "In our tests on magnetic insulators, nearly all with a U, PBEsol's electronic permittivity on its own structures was typically 17% above the measured one (17 crystals, whose mean errors ran from 5 to 40%), and in CrN, where it stood in as it does here, both permittivities were about 35% above those of one measured film, but no tested crystal had a moment on a 4d or 5d metal."}, "notes": ["r²SCAN can greatly overstate the polar distortion of a salt of Pb or Bi, and the frequencies and the static permittivity may then be well off.", "The indices and the reflectance, at normal incidence, hold well below the gap and above the vibrations, and the polarisability is by Clausius and Mossotti's relation. A single permittivity is a mean over directions, and the single index and the reflectance follow from the mean electronic permittivity. The principal indices are listed lowest first, and the birefringence is their spread.", "Tensors have x along a and y in the plane of a and b, and a Born tensor is that of the atom at its site's listed position, with a row for each direction of the field. An element's sites are numbered in the structure's order.", "The listed frequencies are harmonic, at Γ and transverse, with each degenerate set given once. Stability away from Γ wasn't calculated.", "The static permittivity is for a cell that keeps its shape, so it leaves out any part from a piezoelectric strain.", "The values leave out spin–orbit coupling.", "The remaining notes are on the crystal's structure and ground state.", "The magnetic orders were compared without spin–orbit coupling, which is strong on Ru, and can change which is lowest.", "r²SCAN can choose the wrong magnetic order, or give one to a crystal that really has none."], "caution": "Some of these results are doubtful; see the notes after them.", "structure": {"cell": {"a": 5.62, "b": 5.041, "c": 5.48, "beta": 102.64}, "sites": [["Bi", "2a", 0, 0.2203, 0], ["Ru", "2a", 0.4459, 0.2597, 0.5354], ["O", "2a", 0.1081, 0.3727, 0.4154], ["O", "2a", 0.3057, 0.0336, 0.7803], ["O", "2a", 0.5471, 0.4771, 0.2892], ["O", "2a", 0.7439, 0.083, 0.6356]], "relaxed_in": "r²SCAN", "starting_structure": "a calculated one from the Alexandria database"}, "values": {"static_permittivity": 56.5, "electronic_permittivity": 19.1, "ionic_permittivity": 37.4, "refractive_index": 4.37, "principal_refractive_indices": [3.829, 4.011, 5.146], "birefringence": 1.317, "reflectance_below_the_gap": 0.394, "electronic_polarisability_Å3_per_formula_unit": 15.5, "static_permittivity_tensor": [[57.2, 0, 10.6], [0, 46.5, 0], [10.6, 0, 65.7]], "electronic_permittivity_tensor": [[20.1, 0, 5.9], [0, 16.1, 0], [5.9, 0, 21.0]], "born_charges_e": [{"site": "Bi", "mean": 5.43, "tensor": [[5.41, 2.41, 1.04], [1.09, 5.26, -0.88], [0.49, 0.54, 5.61]]}, {"site": "Ru", "mean": 7.2, "tensor": [[6.96, -0.5, 0.04], [0.21, 6.88, -0.94], [1.36, -0.92, 7.75]]}, {"site": "O1", "mean": -3.31, "tensor": [[-3.83, 1.82, -1.25], [1.26, -3.03, -0.27], [-1.45, -0.24, -3.08]]}, {"site": "O2", "mean": -3.18, "tensor": [[-2.3, -0.54, 0.39], [-0.76, -3.59, 1.75], [0.48, 1.05, -3.64]]}, {"site": "O3", "mean": -2.77, "tensor": [[-1.33, -1.12, 1.06], [-0.39, -2.81, 1.74], [0.63, 3.42, -4.18]]}, {"site": "O4", "mean": -3.36, "tensor": [[-4.92, 1.88, -1.27], [2.81, -2.71, 0.14], [-1.52, -0.16, -2.45]]}], "infrared_active_frequencies_cm-1": [65, 79, 98, 105, 118, 119, 167, 182, 202, 215, 227, 235, 284, 290, 301, 316, 330, 349, 360, 372, 380, 403, 411, 431, 447, 479, 481, 506, 541, 615, 615, 663, 708], "permittivity_that_each_adds": [0.27, 5.54, 0.6, 0.14, 4.53, 1.87, 2.8, 1.12, 0.3, 3.6, 1.72, 0.26, 0.47, 2.21, 1.79, 2.8, 0.38, 0.08, 0.48, 0.48, 0.16, 0.34, 0.07, 0.33, 0.56, 2.21, 0.55, 0.82, 0.01, 0.28, 0.46, 0.15, 0.0], "other_optical_frequencies_cm-1": [], "highest_polar_longitudinal_frequency_cm-1": 709}, "ground_state": {"method": "r²SCAN", "program": "dft", "energy_above_hull_meV_per_atom": 67, "magnetic_order": "antiferromagnetic"}, "notes_on_the_results": {"notes": ["Perturbation theory here doesn't take r²SCAN with spin, so the electronic permittivity is PBEsol+U's, on the same structure. HSE06 gave no electronic permittivity. The response to a field didn't converge with the k-points of our usual mesh, and no finer one was run. So PBEsol stood in for HSE06, with a U of 3.5 eV on Ru. In our tests PBEsol+U's value was 8 to 34% above HSE06's in seven magnets, and 81% in one with a narrow gap, so it doesn't compare well with another crystal's in HSE06.", "Of the 37.4 that the ions add to the mean permittivity, 5.54 comes from the vibration at 79 cm⁻¹ (kinetic energy 44% Bi, 38% Ru and 19% O), 4.53 from that at 118 cm⁻¹ (62% Bi and 34% O) and 3.60 from that at 215 cm⁻¹ (82% O and 13% Ru). The lowest vibration that adds 0.1 or more is at 65 cm⁻¹ (93% Bi), and adds 0.27. The polar vibrations' mean frequency, weighted by what each adds and taken over inverse squares, is 141 cm⁻¹.", "The lowest optical vibration's kinetic energy is 93% Bi, and the highest one's 100% O.", "With so narrow a gap the electronic permittivity can be far off.", "Whether it has a gap depends on its magnetic state, since it is a metal in at least one other that was tried.", "For comparison, the crystal was relaxed again and calculated wholly in PBEsol, with a U of 3.5 eV on Ru. Its volume there is 1.1% smaller. Its gap on the k-mesh is then 0.50 eV. That gives a mean electronic permittivity of 21.82 and a static one of 54.2, with the lowest vibration at 56 cm⁻¹. That relaxation, and any run in PBEsol with phonons or Berry phases, count in this record's times, but not in its values.", "A separate calculation in HSE06, on the structure that is given, and free to go on to a finer k-mesh, gave a mean electronic permittivity of 11.62. HSE06 was usually the nearer to measurement in our tests on magnets, so this record's electronic permittivity and indices may be too high by more than its known error says. But with so narrow a gap HSE06's can be far off too.", "The remaining notes are on the crystal's structure and ground state.", "The crystal's relaxation began in space group P2_1/c with 12 atoms in the primitive cell, and didn't keep that symmetry.", "The crystal lies 67 meV per atom above another structure of this formula, one from Alexandria in space group P2_1/c.", "The pattern of the opposed spins is in doubt, since the order that was lowest in rougher runs seems to lack a change of structure by which the ground state gained.", "Without a U, the gap in r²SCAN of a compound with moments on an open d shell can be several times too narrow."]}, "run_times": {"this_property": ["r²SCAN finite-difference Γ-point phonons with their ground state (24 atoms, 144 k-points, spin-polarised): 55 min on 16 vCPUs (Intel Xeon).", "r²SCAN single point with Berry-phase polarisation, 37 runs (24 atoms, 175 k-points, spin-polarised): 59 s to 2.8 min each on 16 vCPUs (Intel Xeon), summing to 57 min.", "HSE06 single point (24 atoms, 30 k-points, spin-polarised): 1.7 min on 16 vCPUs (Intel Xeon).", "HSE06 DFPT permittivity and Born charges with their ground state (24 atoms, 30 k-points, spin-polarised): 44 min on 32 vCPUs (AMD EPYC).", "PBEsol+U single point (24 atoms, 30 k-points, spin-polarised): 16 s on 4 vCPUs (Intel Xeon).", "PBEsol+U single point, 3 runs (24 atoms, spin-polarised): from 18 s (144 k-points) to 28 s (192 k-points) on 16 vCPUs, summing to 67 s.", "PBEsol+U single point with band energies, 6 runs (24 atoms, 144 k-points, spin-polarised): from 27 s (bands at 27 k-points) to 83 s (bands at 152 k-points) on 16 vCPUs, summing to 4.4 min.", "PBEsol+U DFPT permittivity and Born charges with their ground state (24 atoms, 144 k-points, further k-points of its own for the field's response, spin-polarised): 4.2 min on 16 vCPUs (Intel Xeon).", "PBEsol+U relaxation (24 atoms, 75 k-points, spin-polarised, 8 steps): 30 s on 16 vCPUs (AMD EPYC).", "PBEsol+U DFPT Γ-point phonons, permittivity and Born charges with their ground state (24 atoms, 144 k-points, further k-points of its own for the field's response, spin-polarised): 17 min on 16 vCPUs (Intel Xeon).", "Together these used 61 vCPU-hours."]}}